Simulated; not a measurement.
{"property": "capture of carriers at a defect's level", "host": "wurtzite ZnO", "formula": "ZnO", "space_group": "P6_3mc", "defect": "Pt on a site of Zn", "symbol": "Pt_Zn", "level": "(+1/0)", "series": ["Capture at the levels of Pt_Zn in wurtzite ZnO", "Capture at the (+1/0) level of Pt_Zn in wurtzite ZnO, alone and with a neighbouring defect", "Capture at the (+1/0) level of defects on a site of Zn in wurtzite ZnO", "Capture at the (+1/0) level of Pt on a cation's site, in several hosts"], "method": "Every value is calculated by DFT, and not measured, in our plane-wave PAW DFT code. Each is under its method's name: the screened hybrid HSE06; DD-r²SCAN, which is r²SCAN with a share of 1/ε∞ = 0.229 of unscreened exact exchange; the middle-range hybrid HISS; or plain r²SCAN, whose gap is too narrow. The cell has 140 sites, on r²SCAN's lattice, with one mean-value k-point and smooth cutoffs centred on 510 eV (HSE06 and HISS) and 570 eV (DD-r²SCAN and r²SCAN). Each charge's start came from a search of many sites, shapes and spins in r²SCAN and HSE06. HSE06 relaxed those starts. To find two states that a downhill path joins, one charge's structure is then given the other charge and relaxed. Each method relaxed both states at those spins, and followed each along the line through the minima, with closed shells kept unpolarised. Lower electronic states were searched for at both minima's structures, and not at the other points. The points take a looser SCF tolerance than the default, which moved a test's energy by under 0.2 meV. Where the carrier leaves its orbital on the defect, the difference of the two curves is extended as a straight line. Levels have Kumagai and Oba's correction (Phys. Rev. B 89, 195205), and count from that method's own band edges. The ions beyond the cell are added, as a second vibration that a point charge displaces, to the relaxation energies, Huang–Rhys factors, light, barriers and cross-sections. Cross-sections follow Alkauskas, Yan and Van de Walle (Phys. Rev. B 90, 075202), on each method's anharmonic curves. All take HSE06's electron–phonon coupling with the bands within 26 meV of the edge, uncorrected for the cell's charge, and a point charge's Sommerfeld factor at HSE06's harmonic mean mass. That analysis is by our own code. There is no spin–orbit coupling, dispersion term, vibrational entropy or narrowing of the gap by vibrations.", "lab_check": {"result": "This kind missed most of the marks that were set before it was compared with measurements. Only its levels passed. The figures are HSE06's, mostly for Si, Ge and GaN, and no gate oxide or silicon nitride was checked.", "levels": "Passed in HSE06 and DD-r²SCAN, and missed in the other two. 55 of 57 were found, and missed by 0.13 eV on average (10% of the gap), and by up to 0.67. DD-r²SCAN's missed by 0.13, HISS's by 0.18 and r²SCAN's by 0.28. Differences within a host missed by 0.14 eV, which is 90% of their mean size, though those over 0.2 eV had the right sign in 93% of pairs. The only three in oxides (Ga₂O₃ and ZnO) were all about 0.4 eV too shallow (34 to 71% of their depth). HSE06's gaps of GaN and AlN are 8% too narrow, and the other hybrids' 5 to 16% too wide. Oxides' gaps may be further off.", "relaxation_energies": "Missed. 20 were too large by 0.17 eV on average (53% of the measured mean), as an offset and not a factor, and the other hybrids' were larger still. In GaN about 0.07 eV of that comes from how the measured ones are defined. Changes within a host were good to 28%, and those over 0.1 eV had the right sign in 96% of pairs. Ten phonon energies were 37% too low, largely as they leave out the ions beyond the cell.", "light": "Missed. All 16 energies were too low, by 0.45 eV on average (17%; DD-r²SCAN's missed by 12% and HISS's by 11%) and by up to 1.3 in ZnO, though changes over 0.2 eV within a host all had the right sign. Ten widths in GaN were within 11% on average, but their order was unreliable.", "cross_sections": "Missed badly. 30 of 44 got a value. The 16 that release under three times their relaxation energy were off by a median factor of 10, and by up to 10⁵. The other 14 were off by a median factor of about 6,000, and by up to 10¹⁰ or more, nearly all too low, as were all 7 at attractive centres.", "barriers": "Missed. The cross-sections' own had a value for only 11, which missed by 0.02 eV on average, or as much as their size. Of the 16 classical barriers on the curves, 8 were under 0.1 eV, and the rest were 0.12 to 2.3 eV. So a high barrier or a small cross-section here doesn't show that the real capture is slow."}, "known_error": "A random sample, of 69 levels of 25 defects, was repeated in HSE06 in a cell about twice as large, at one k-point. In gaps over 2 eV the levels moved by 0.3% of the gap on average, the relaxation energies by 1.5% of their mean and the barriers by 5% of theirs. In narrower gaps those were 1.3%, 7% and 27%, the last mostly in a few cases. Cross-sections typically moved under twofold, but at worst by over 10⁵ (in Ge). By the later, fuller set of those repeats, about one in nine distances between the minima, and one in seven Huang–Rhys factors, moved by 10% or more. Searching 26 crossings in all coordinates changed their barriers by about 20% of their mean, and lowered 5 by over 0.1 eV. In a small cell, VASP's HSE06 repeated 172 sums of the two relaxation energies to 0.3% of their mean in the wider gaps, and to 0.5% in the narrower. In one more it ended in another electronic state, and was 55% higher. A barrier that rests on an extended curve is rough. Searching 47 defects again, with three times the random moves, found a state that was over 0.1 eV lower at 5 of their 154 stable charges (3%), all in oxides.", "definitions": "Q is the mass-weighted distance along the straight line from the higher charge's minimum (x = 0) to the lower's (x = 1). A charge's relaxation energy is its energy at the other's structure above its own minimum. Its phonon energy is from the cell's curvature along Q about that minimum, and its Huang–Rhys factor counts the phonons in its relaxation. A barrier on the curves is the least classical energy at which the two states meet, with the carrier at its band's edge. Tunnelling or a crossing off the line can make a real activation energy far lower, and a repulsive centre's field adds to it. Marcus's is (released − λ)²/4λ, for the mean relaxation energy λ, where the two are within twofold. A capture is inverted if it releases more than the final charge's relaxation energy. Light's energies are vertical ones, between the level and that band's edge. They're given where they lie in the gap and both charges keep the carrier on the defect, and don't show that it glows. A width is at half height, for a Gaussian. It takes one vibration along the line for all those in the cell, and so is narrower than they would give wherever soft and stiff ones both take part. A cross-section is for direct capture by many phonons alone, into one final structure, and is the coefficient over √(3kT/m), with the density-of-states mass. It leaves out capture through excited or hydrogen-like states, other vibrations, Auger capture and light, so a real one can be far larger. The carrier is taken to be in its band, though many oxides trap holes by themselves. A host's atom between the sites, with an empty site beside it, has sometimes just swung aside by about 1 Å, with its bonds whole. A small v is a vacancy.", "notes_with_values_in_HSE06_unless_they_name_another_method": ["Some of these results are doubtful; see the notes after them."], "band_gap_eV": {"HSE06": 2.54, "DD-r²SCAN": 3.35, "HISS": 3.46, "r²SCAN": 1.26}, "level_above_valence_band_eV": {"HSE06": 1.83, "DD-r²SCAN": 2.25, "HISS": 2.31, "r²SCAN": 0.99}, "distance_between_the_minima_u½Å": {"HSE06": 3.48, "DD-r²SCAN": 3.5, "HISS": 3.49, "r²SCAN": 3.34}, "longest_move_of_an_atom_Å": {"HSE06": 0.33, "DD-r²SCAN": 0.35, "HISS": 0.36, "r²SCAN": 0.32}, "part_of_each_relaxation_energy_from_ions_beyond_the_cell_eV": 0.21, "states": [{"charge": 1, "net_spin_μB": 1, "structure_in_HSE06": "One Pt lies 0.43 Å from a 4-fold site of Zn, with 5 O at 2.03 to 2.21 Å. Of the host's other atoms, these have drawn apart: Zn–O from 1.98 to 3.29 Å.", "relaxation_energy_eV": {"HSE06": 1.05, "DD-r²SCAN": 1.11, "HISS": 1.2, "r²SCAN": 0.86}, "phonon_energy_meV": {"HSE06": 31, "DD-r²SCAN": 32, "HISS": 33, "r²SCAN": 28}, "Huang_Rhys_factor": {"HSE06": 31.0, "DD-r²SCAN": 31.0, "HISS": 33.0, "r²SCAN": 26.0}}, {"charge": 0, "net_spin_μB": 0, "structure_in_HSE06": "One Pt lies 0.57 Å from a 4-fold site of Zn, with 4 O at 2.03 to 2.11 Å. Of the host's other atoms, these have drawn apart: Zn–O from 1.98 to 3.20 Å.", "relaxation_energy_eV": {"HSE06": 1.03, "DD-r²SCAN": 1.1, "HISS": 1.18, "r²SCAN": 0.79}, "phonon_energy_meV": {"HSE06": 22, "DD-r²SCAN": 22, "HISS": 23, "r²SCAN": 20}, "Huang_Rhys_factor": {"HSE06": 40.0, "DD-r²SCAN": 43.0, "HISS": 45.0, "r²SCAN": 31.0}}], "electron_capture": {"reaction": "Pt_Zn(+1) + e⁻ → Pt_Zn(0)", "centre": "attractive", "energy_released_eV": {"HSE06": 0.71, "DD-r²SCAN": 1.1, "HISS": 1.15, "r²SCAN": 0.27}, "barrier_on_the_curves_eV": {"HSE06": 0.03, "DD-r²SCAN": 0.0, "HISS": 0.0}, "Marcus's_barrier_eV": {"HSE06": 0.03, "DD-r²SCAN": 0.0, "HISS": 0.0, "r²SCAN": 0.09}, "absorbed_light_that_frees_the_carrier_eV": {"HSE06": 1.77, "DD-r²SCAN": 2.21, "HISS": 2.35, "r²SCAN": 1.13}, "doubts_on_the_cross_section": "A value over 1.7e-13 cm² passes what s-wave scattering allows at 300 K, so it only shows that the capture is very fast.", "direct_multiphonon_cross_section_at_300_K_cm²": {"HSE06": 9e-14, "DD-r²SCAN": 2.8e-13, "HISS": 2.6e-13, "r²SCAN": 4.6e-15}, "its_range_among_the_hybrids_in_decades": 0.5, "in_HSE06": {"coupling_eV_per_u½Å": 0.048, "coupling_taken_at": "Pt_Zn(0)", "Sommerfeld_factor_at_300_K": 8.9, "coefficient_at_300_K_cm³_per_s": 2.1e-06, "cross_section_cm²": {"150 K": 1.5e-13, "450 K": 6.5e-14}, "its_activation_energy_near_300_K_eV": -0.02}}, "hole_capture": {"reaction": "Pt_Zn(0) + h⁺ → Pt_Zn(+1)", "centre": "neutral", "energy_released_eV": {"HSE06": 1.83, "DD-r²SCAN": 2.25, "HISS": 2.31, "r²SCAN": 0.99}, "barrier_rests_on_an_extended_curve_in": "HSE06, DD-r²SCAN, HISS and r²SCAN", "barrier_on_the_curves_eV": {"r²SCAN": 0.01}, "Marcus's_barrier_eV": {"HSE06": 0.15, "DD-r²SCAN": 0.3, "HISS": 0.26, "r²SCAN": 0.01}, "emitted_light_eV": {"HSE06": 0.78, "DD-r²SCAN": 1.14, "HISS": 1.11, "r²SCAN": 0.13}, "its_width_at_0_K_eV": {"HSE06": 0.41, "DD-r²SCAN": 0.41, "HISS": 0.43}, "absorbed_light_that_frees_the_carrier_eV": {"DD-r²SCAN": 3.35}, "direct_multiphonon_cross_section_at_300_K_cm²": {"HSE06": 1.6e-18, "DD-r²SCAN": 1.9e-20, "HISS": 5.5e-20, "r²SCAN": 1.2e-16}, "its_range_among_the_hybrids_in_decades": 1.9, "in_HSE06": {"coupling_eV_per_u½Å": 0.0019, "coupling_taken_at": "Pt_Zn(+1)", "Sommerfeld_factor_at_300_K": 1.0, "coefficient_at_300_K_cm³_per_s": 1.4e-11, "cross_section_cm²": {"150 K": 3.9e-19, "450 K": 4.1e-18}, "its_activation_energy_near_300_K_eV": 0.06}}, "agreement_between_methods": {"the_level_lies": {"in the gap's upper half": "HSE06, DD-r²SCAN, HISS and r²SCAN"}, "the_lower_barrier_on_the_curves_is": {"the electron's": "HSE06, DD-r²SCAN and HISS", "the hole's": "r²SCAN"}, "the_electron's_capture_is": {"not inverted": "HSE06, HISS and r²SCAN", "inverted": "DD-r²SCAN"}, "the_hole's_capture_is": {"inverted": "HSE06, DD-r²SCAN, HISS and r²SCAN"}, "range_of_λ_among_the_hybrids_as_percent_of_its_mean": 14}, "atoms_in_HSE06": {"orbital_that_takes_the_carrier": "By Löwdin's projections at x = 0.5 and one k-point, which can make like atoms differ, it has 53% on Pt1 (mostly d) and 26% on O5 (mostly p), and 2% on the half of the atoms that is furthest from the defect.", "bonds_and_near_distances_that_change_most_Å_from_+1_to_0": ["O5–Pt1 2.211 → 2.718", "O5–Zn1 1.984 → 1.898", "O5–Zn4 1.963 → 1.880", "Zn3–O5 1.962 → 1.879", "O7–Zn2 2.004 → 2.045", "O3–Pt1 2.046 → 2.087"], "columns": "atom | place at x = 0, in Å from the defect's middle | move to x = 1, in Å | moments at x = 0 and 1, in μB | Bader charges likewise", "nearest_atoms": ["Pt1 | 0.00 0.00 0.00 | -0.15 -0.09 -0.01 | 0.59 0.00 | 1.22 0.83", "O1 | 0.43 -1.98 -0.22 | 0.02 -0.04 -0.02 | 0.04 0.00 | -1.18 -1.21", "O2 | -1.50 1.36 -0.21 | -0.02 0.04 -0.02 | 0.04 0.00 | -1.18 -1.21", "O3 | 0.10 0.06 -2.04 | -0.02 -0.01 -0.03 | 0.00 0.00 | -1.18 -1.21", "O4 | 0.14 0.08 2.07 | -0.04 -0.02 0.01 | 0.00 0.00 | -1.19 -1.20", "O5 | 1.90 1.11 -0.21 | 0.28 0.16 -0.06 | 0.23 0.00 | -1.17 -1.30", "Zn1 | 1.85 1.07 -2.20 | -0.01 -0.01 0.07 | 0.00 0.00 | 1.31 1.31", "Zn2 | 1.78 1.04 2.81 | -0.02 -0.01 -0.07 | 0.00 0.00 | 1.32 1.32", "Zn3 | 3.49 0.10 0.35 | 0.05 0.02 -0.01 | 0.01 0.00 | 1.31 1.31", "Zn4 | 1.83 2.98 0.36 | 0.05 0.03 -0.01 | 0.01 0.00 | 1.31 1.31", "O6 | 5.08 1.06 -0.30 | 0.10 0.01 0.00 | 0.01 0.00 | -1.30 -1.30", "O7 | 1.82 1.06 4.82 | -0.01 -0.01 -0.03 | 0.00 0.00 | -1.30 -1.30"]}, "curves_in_HSE06": {"columns": "x | Q in u½Å | the cell's energy in eV above its own minimum, of Pt_Zn(+1) | of Pt_Zn(0). Brackets mark a point that the curve leaves out, as one charge's electrons are changing their state there or before it, and a dash one that wasn't obtained.", "points": ["-1.02 | -3.54 | 2.666 | –", "-0.81 | -2.81 | 1.453 | (2.988)", "-0.58 | -2.03 | 0.649 | (2.171)", "-0.36 | -1.24 | 0.211 | (1.561)", "0.00 | 0.00 | 0.000 | 0.817", "0.25 | 0.87 | 0.073 | 0.440", "0.50 | 1.74 | 0.259 | 0.187", "0.75 | 2.61 | 0.524 | 0.045", "1.00 | 3.48 | 0.846 | 0.000", "1.44 | 5.00 | (1.493) | 0.125", "1.97 | 6.85 | – | 0.584", "2.52 | 8.77 | – | 1.403", "3.08 | 10.70 | – | 2.627"]}, "host_crystal": {"primitive_cell_Å": ["3.2354 0.0000 0.0000", "-1.6177 2.8020 0.0000", "0.0000 0.0000 5.2115"], "supercell_matrix": [[2, 4, -1], [1, -3, -1], [-4, -3, -1]], "nearest_image_Å": 12.4, "means_over_directions_in_r²SCAN": {"optical_permittivity": 4.36, "static_permittivity": 9.08, "mean_longitudinal_optical_phonon_meV": 70}, "masses_of_one_band_and_valley_in_HSE06": {"electron": {"density_of_states": 0.25, "harmonic_mean": 0.25}, "hole": {"density_of_states": 1.7, "harmonic_mean": 0.7}}}, "notes_on_the_results": {"notes_with_values_in_HSE06_unless_they_name_another_method": ["In the search for starts Pt_Zn(0) had another spin within 0.1 eV, so its spin is undecided."]}, "run_times": ["HSE06 relaxation and search for lower electronic states in our DFT code, 3 runs (140 atoms): 26 to 34 s each on one H100.", "HSE06 in our DFT code: both charges' relaxations, the points of both curves, and the searches for lower electronic states (140 atoms): 180 s on one H100.", "HSE06 relaxation of the perfect supercell, and band edges in the primitive cell, in our DFT code (140 atoms): 13 s on one H200.", "HSE06 electron–phonon couplings with the band edges in our DFT code (140 atoms): 111 s on one H100.", "DD-r²SCAN in our DFT code: both charges' relaxations, the points of both curves, and the searches for lower electronic states (140 atoms): 251 s on one H100.", "DD-r²SCAN relaxation of the perfect supercell, and band edges in the primitive cell, in our DFT code (140 atoms): 16 s on one H100.", "HISS in our DFT code: both charges' relaxations, the points of both curves, and the searches for lower electronic states (140 atoms): 238 s on one H100.", "HISS relaxation of the perfect supercell, and band edges in the primitive cell, in our DFT code (140 atoms): 26 s on one H200.", "r²SCAN in our DFT code: both charges' relaxations, the points of both curves, and the searches for lower electronic states (140 atoms): 1,001 s on 32 vCPUs (AMD EPYC 9755).", "r²SCAN relaxation of the perfect supercell, and band edges in the primitive cell, in our DFT code (140 atoms): 19 s on 32 vCPUs (AMD EPYC 9755)."]}